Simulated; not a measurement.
{"formula": "Cs2Zn3AcF12", "space_group": "R-3m", "property": "magnetic ordering temperature, exchange couplings and magnons", "method": {"name": "r²SCAN linear response, with a classical Monte Carlo", "program": "The DFT code and UppASD 6.0.2", "known_error": "Our tests had too few crystals with such spins to give its error, but a weak ferromagnet's temperature can be over ten times too high."}, "notes": ["These values belong to the calculated collinear order, which may well not be the real one, and another order would have others.", "The spins are turned slightly, with all the electrons free to relax, and the energy is mapped on E = −Σ J e·e over pairs of unit vectors, so a positive J favours parallel spins.", "The response is on a k-mesh of 343 points, with 192 empty bands and a smearing of 0.1 eV.", "The Curie–Weiss temperature is much rougher than an ordering temperature, and can have the wrong sign where couplings compete.", "An element's sites are numbered as they come in the structure.", "The values leave out spin–orbit coupling.", "The remaining notes are on the crystal's structure and ground state.", "Without a U, r²SCAN can turn an insulating oxide or halide with moments into a metal.", "r²SCAN can give a metal moments that are too large, or that the real one lacks, and can choose the wrong order."], "caution": "Some of these results are doubtful; see the notes after them.", "structure": {"cell": {"a": 7.636, "c": 17.356}, "sites": [["Cs", "6c", 0, 0, 0.3931], ["Zn", "9d", 0.5, 0, 0.5], ["Ac", "3a", 0, 0, 0], ["F", "18h", 0.1217, 0.8783, 0.1491], ["F", "18h", 0.1579, 0.8421, 0.7207]], "relaxed_in": "r²SCAN", "starting_structure": "a calculated one from the Alexandria database"}, "values": {"curie_temperature_K": null}, "ground_state": {"method": "r²SCAN", "program": "dft", "energy_above_hull_meV_per_atom": 41, "magnetic_order": "ferromagnetic", "kind_of_order_is_decided_in_this_method": false}, "notes_on_the_results": {"notes": ["None of the figures below is given as a value, since its spins lie on molecules or small clusters, whose atoms turn together, and the model takes each atom for a spin of its own.", "An oxide or a halide without a gap is often a false metal, whose couplings can be far from the real crystal's.", "In this calculation it is a metal. Its spins are Zn 0.12 and F1 0.07 μB, within atomic spheres.", "The chief couplings in meV, each with the first atom's number of such neighbours: Zn–F1 +9.3 (4 at 2.00 Å), −1.3 (2 at 3.83 Å), +1.2 (4 at 5.76 Å), −0.09 (4 at 8.54 Å), 0.00 (4 at 8.54 Å); F1–F1 −0.7 (2 at 2.79 Å), −0.27 (2 at 2.87 Å), +2.8 (2 at 4.00 Å); Zn–Zn +5.9 (4 at 3.82 Å). They are chosen by strength, number and nearness, and the strongest left out is Zn–Zn −0.5 (4 at 6.61 Å).", "All of one atom's couplings add up to: Zn +60.4, F1 +21.8 meV. The model fades them out between 7 and 14 Å, and each sum is of the faded ones, though the chief couplings are given whole.", "In the model this order is stable against every small turn, so no spiral, canting or other order lies lower.", "In a classical Monte Carlo (UppASD) it orders at 74 K, against 160 K in mean field. In one direction its order has next to no stiffness, since its layers or chains are hardly coupled or since couplings cancel, and a lone layer or chain of such spins never quite orders. So the Monte Carlo's figure is only an estimate: the temperature at which the order spreads across the finite sample that was simulated, or across one of its layers. Whether and where the real crystal orders would depend on its anisotropy and on quantum fluctuations, which are left out. The Curie–Weiss temperature is +160 K.", "Magnons, by UppASD's linear spin-wave theory without anisotropy: their band is 1310 meV wide, and the stiffness D of ħω = Dq² is 342 meV Å², the geometric mean of three principal values that run from 27 to 1200. That is an exchange stiffness A of 0.47 pJ/m. The stiffness is for the crystal's own net moment, which is 1.30 times the sum of the model's spins. The higher magnons would be broadened by the electrons' spin flips. The model holds these small moments at a fixed size, so its magnons may be far off.", "The remaining notes are on the crystal's structure and ground state.", "The magnetic order is undecided, since a rougher run with opposed spins, which are slight within the atomic spheres, ended near or below parallel spins and wasn't followed up.", "The ground state's Fermi level lies about 0.3 eV below a gap of about 5.8 eV, with 1 hole between them for every 18 atoms."]}, "run_times": {"this_property": ["r²SCAN single point (18 atoms, 4×4×4 k-mesh, spin-polarised, light settings): 27 s on 4 vCPUs (Intel Xeon).", "r²SCAN single point with exchange couplings (18 atoms, 7×7×7 k-mesh, spin-polarised): 79 min on 16 vCPUs (Intel Xeon).", "UppASD, classical Heisenberg Monte Carlo temperature scan with the model's ground state and spin waves (9 spins and 1,611 couplings per cell, supercells of some thousands of spins): 42 s on 16 vCPUs (AMD EPYC).", "Together these used 21 vCPU-hours."]}}